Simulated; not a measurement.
{"formula": "HfMo2O8", "space_group": "P-31c", "property": "point defect", "of": {"defect": "Nb on Mo's site"}, "method": {"name": "HSE06 supercell at one k-point, with the atoms held where r²SCAN+rVV10 left them after a search in PBEsol, and corrected for its size", "program": "VASP 6.6.1, with our DFT code for the band gap and the permittivities, and pydefect 0.10.1 for the correction", "known_error": "Only two deep acceptors' levels were checked, which were 0.06 and 0.13 eV deeper than measured."}, "notes": ["Charges from +3 to −1 were calculated, in a supercell of 66 atoms whose images lie 10.1 Å apart. There, at one mean-value k-point, away from Γ, VASP relaxed 17 defect structures with PBEsol, and then, with r²SCAN+rVV10, the best at each charge that the defect held. A relaxation stops, often at its first step in the second functional, once it is predicted to gain under 4 meV more in the first or 8 meV in the second, and that gain is counted. One that runs out of steps may have up to 50 meV left. The size correction (after Kumagai and Oba) uses a static permittivity of 7.2 to 13.3 by axis.", "Where Nb has a partly filled d or f shell, its levels are less sure, since its structures and spins come from semilocal functionals, and a hybrid too can misplace such a shell.", "This Nb has no valence electron left to give once the defect's charge is −1, so at +1 the further holes are on the host's atoms. Only the nearest neighbours are listed, so longer bonds may be left out.", "In such a compound of Mo, HSE06's gap may be too wide as well as too narrow, and the levels' depths err with it.", "The remaining notes are on the crystal's structure and ground state.", "A real form can lie above another if it is made at high pressure or temperature. DFT can also misrank two forms, as r²SCAN puts rutile above anatase, and hcp Co above bcc.", "In a wide-gap oxide of Ti, V, Nb, Ta, Mo or W, the gap in r²SCAN+rVV10 is typically 0 to 15% below the measured edge of absorption, by our tests."], "caution": "Some of these results are doubtful; see the notes after them.", "values": {"host_band_gap_eV": 4.67, "stable_charges": [2, 1, -1], "transition_levels": [{"charges": "+2/+1", "above_valence_band_eV": 1.45, "below_conduction_band_eV": 3.21}, {"charges": "+1/-1", "above_valence_band_eV": 1.69, "below_conduction_band_eV": 2.98}]}, "structure": {"cell": {"a": 10.069, "c": 11.401}, "sites": [["Hf", "2b", 0, 0, 0], ["Hf", "4f", "1/3", "2/3", 0.0296], ["Mo", "12i", 0.0166, 0.3429, 0.6529], ["O", "12i", 0.0052, 0.1693, 0.1047], ["O", "12i", 0.0514, 0.3643, 0.8001], ["O", "12i", 0.1634, 0.4966, 0.1307], ["O", "12i", 0.1618, 0.5008, 0.5721]], "relaxed_in": "r²SCAN+rVV10", "starting_structure": "a calculated one from the Materials Project"}, "ground_state": {"method": "r²SCAN+rVV10", "program": "our DFT code", "energy_above_hull_meV_per_atom": 22, "magnetic_order": "none"}, "notes_on_the_results": {"notes": ["VASP then ran HSE06 on five of the defect's structures and on the perfect cell, with the atoms held. Those are the states that were stable in r²SCAN or might become so, with any other spin that lay lowest in PBEsol but that neither of the two could hold, and the hybrid hasn't tested any other charge. The valence-band top is the perfect cell's highest level, moved by r²SCAN's step from its k-point to the true top, and the gap of 4.7 eV is HSE06's by our DFT code. These values leave out spin–orbit coupling, which narrows the ground state's gap by 0.07 eV.", "As the Fermi level rises through the gap, the defect's charge goes from +2 to +1, then −1. (+2/+1) lies 1.45 eV above the valence-band top and 3.21 eV below the conduction-band bottom. (+1/−1) lies 1.69 eV above the valence-band top and 2.98 eV below the conduction-band bottom. It takes more than one electron at once (negative U), and there the charge 0 lies 0.31 eV higher.", "Counting from the valence-band top, the study from r²SCAN+rVV10's energies, in the same gap, has (+3/+2) at 0.06 eV; (+2/+1) at 1.35 eV; (+1/−1) at 1.54 eV.", "At a charge of −1, it has 4 O at 1.84 to 1.89 Å, where Mo had 4 O at 1.71 to 1.79 Å. At a charge of +1, it has 5 O at 1.81 to 2.03 Å, where Mo had 4 O at 1.71 to 1.79 Å, and lies 0.4 Å off the site, and one O atom has moved 1.2 Å off its site, and two O have formed a bond of 1.48 Å. At a charge of +2, with one unpaired electron and 92% of the atoms' spin on two O, it has 5 O at 1.79 to 2.13 Å, where Mo had 4 O at 1.71 to 1.79 Å, and lies 0.6 Å off the site, and one O atom has moved 1.4 Å off its site, and two O have formed a bond of 1.33 Å.", "At a charge of 0, HSE06 leaves a force of 0.8 eV/Å, net of any in the perfect cell, on an atom of a localised state that misses being stable by 0.31 eV, so that state might gain up to some tenths of an eV by relaxing.", "The remaining notes are on the crystal's structure and ground state.", "The crystal lies 22 meV per atom above another structure of this formula, one from the Materials Project in space group C2/c."]}, "run_times": {"this_property": ["Our DFT code, r²SCAN single point (66 atoms, 12 k-points): 25 s on 4 vCPUs (AMD EPYC).", "Our DFT code, r²SCAN single point (66 atoms, 4×4×4 k-mesh): 26 s on 16 vCPUs (AMD EPYC).", "Our DFT code, r²SCAN single point with band energies, 3 runs (66 atoms): from 20 s (12 k-points, bands at 10 k-points) to 33 s (12 k-points, bands at 13 k-points) on 16 vCPUs (AMD EPYC), summing to 75 s.", "Our DFT code, HSE06 single point with band energies (66 atoms, 2×2×2 k-mesh, bands at 1 k-point): 5.0 min on 32 vCPUs (AMD EPYC).", "Our DFT code, r²SCAN DFPT Γ-point phonons, permittivity and Born charges with their ground state (66 atoms, 12 k-points, further k-points of its own for the field's response): 7.9 min on 16 vCPUs (AMD EPYC).", "pydefect, finite-size charge corrections, 22 runs: 2 to 3 s each on 4 vCPUs (AMD EPYC), summing to 59 s.", "Its runs, timed or not, include those on the perfect crystal, and the semilocal search for the defect's structures."]}}